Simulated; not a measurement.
{"formula": "La4N2TeSe2", "space_group": "C2/m", "property": "infrared spectrum", "method": {"name": "r²SCAN+rVV10, from the harmonic vibrations at Γ and the Born charges, with the response to a field in r²SCAN", "program": "dft", "known_error": "In our tests of r²SCAN on 200 measured infrared and Raman lines of 41 crystals, half of the frequencies were within 1.6% and nine in ten within 7%, soft ones worst, but no intensity was compared with a measurement."}, "notes": ["By symmetry, the optical modes are 8Ag + 4Bg, seen in Raman spectra alone; and 4Au + 8Bu, seen in infrared spectra alone.", "Only a few kinds of bond are examined in naming a mode's motion, so it may also stretch others.", "The lines are at their harmonic, transverse frequencies. Stability away from Γ wasn't calculated. Intensities are areas, averaged over directions and for a mole of the formula as it's written. A relative one has the largest as 100, and is null where symmetry forbids the line. Brackets give the direction of the field that is absorbed. Only the main shares of the kinetic energy are given.", "The values leave out spin–orbit coupling.", "The remaining notes are on the crystal's structure and ground state.", "The gap in r²SCAN+rVV10 is typically 20 to 30% too narrow, by our tests."], "values": {"infrared_active_lines": 12, "strongest_line_cm-1": 436, "its_intensity_km_per_mol": 3108, "total_intensity_km_per_mol": 8716, "highest_polar_longitudinal_frequency_cm-1": 571, "lines": [{"frequency_cm-1": 54, "symmetry": "Bu (⊥ b)", "relative_intensity": 0, "raman_active": false, "kinetic_energy": "Se 44%, Te 29%, La 24%"}, {"frequency_cm-1": 60, "symmetry": "Bg", "relative_intensity": null, "raman_active": true, "kinetic_energy": "La 60%, Se 40%"}, {"frequency_cm-1": 74, "symmetry": "Au (∥ b)", "relative_intensity": 1, "raman_active": false, "kinetic_energy": "La 74%, Te 25%"}, {"frequency_cm-1": 79, "symmetry": "Bu (⊥ b)", "relative_intensity": 2, "raman_active": false, "kinetic_energy": "La 53%, Se 33%"}, {"frequency_cm-1": 87, "symmetry": "Ag", "relative_intensity": null, "raman_active": true, "kinetic_energy": "Se 68%, La 32%"}, {"frequency_cm-1": 97, "symmetry": "Ag", "relative_intensity": null, "raman_active": true, "kinetic_energy": "La 61%, Se 39%"}, {"frequency_cm-1": 97, "symmetry": "Bu (⊥ b)", "relative_intensity": 2, "raman_active": false, "kinetic_energy": "Te 53%, La 38%"}, {"frequency_cm-1": 101, "symmetry": "Au (∥ b)", "relative_intensity": 2, "raman_active": false, "kinetic_energy": "Se 53%, Te 37%"}, {"frequency_cm-1": 105, "symmetry": "Ag", "relative_intensity": null, "raman_active": true, "kinetic_energy": "La 96%"}, {"frequency_cm-1": 108, "symmetry": "Bg", "relative_intensity": null, "raman_active": true, "kinetic_energy": "La 79%, Se 21%"}, {"frequency_cm-1": 112, "symmetry": "Bg", "relative_intensity": null, "raman_active": true, "kinetic_energy": "La 60%, Se 40%"}, {"frequency_cm-1": 119, "symmetry": "Au (∥ b)", "relative_intensity": 13, "raman_active": false, "kinetic_energy": "La 49%, Se 28%, Te 23%"}, {"frequency_cm-1": 133, "symmetry": "Bu (⊥ b)", "relative_intensity": 18, "raman_active": false, "kinetic_energy": "Se 56%, La 29%, Te 15%"}, {"frequency_cm-1": 144, "symmetry": "Bu (⊥ b)", "relative_intensity": 10, "raman_active": false, "kinetic_energy": "Te 59%, La 21%, Se 20%"}, {"frequency_cm-1": 153, "symmetry": "Ag", "relative_intensity": null, "raman_active": true, "kinetic_energy": "Se 83%, La 16%"}, {"frequency_cm-1": 161, "symmetry": "Ag", "relative_intensity": null, "raman_active": true, "kinetic_energy": "La 93%"}, {"frequency_cm-1": 191, "symmetry": "Ag", "relative_intensity": null, "raman_active": true, "kinetic_energy": "La 97%"}, {"frequency_cm-1": 191, "symmetry": "Bu (⊥ b)", "relative_intensity": 0, "raman_active": false, "kinetic_energy": "La 99%"}, {"frequency_cm-1": 304, "symmetry": "Au (∥ b)", "relative_intensity": 70, "raman_active": false, "kinetic_energy": "N 96%", "motion": "stretches La–N"}, {"frequency_cm-1": 358, "symmetry": "Bg", "relative_intensity": null, "raman_active": true, "kinetic_energy": "N 100%", "motion": "stretches La–N"}, {"frequency_cm-1": 367, "symmetry": "Ag", "relative_intensity": null, "raman_active": true, "kinetic_energy": "N 98%", "motion": "stretches La–N"}, {"frequency_cm-1": 436, "symmetry": "Bu (⊥ b)", "relative_intensity": 100, "raman_active": false, "kinetic_energy": "N 94%", "motion": "stretches La–N"}, {"frequency_cm-1": 483, "symmetry": "Bu (⊥ b)", "relative_intensity": 61, "raman_active": false, "kinetic_energy": "N 94%", "motion": "stretches La–N"}, {"frequency_cm-1": 554, "symmetry": "Ag", "relative_intensity": null, "raman_active": true, "kinetic_energy": "N 97%", "motion": "stretches La–N"}]}, "structure": {"cell": {"a": 16.632, "b": 4.073, "c": 8.637, "beta": 119.39}, "sites": [["La", "4i", 0.2297, 0, 0.3081], ["La", "4i", 0.474, 0, 0.6875], ["N", "4i", 0.3267, 0, 0.6183], ["Te", "2a", 0, 0, 0], ["Se", "4i", 0.117, 0, 0.6704]], "relaxed_in": "r²SCAN+rVV10", "starting_structure": "a calculated one from the Alexandria database"}, "ground_state": {"method": "r²SCAN+rVV10", "program": "dft", "energy_above_hull_meV_per_atom": 102, "magnetic_order": "none"}, "notes_on_the_results": {"notes": ["The Born charges, as means over directions and each element's atoms, are 3.90 for La, −3.88 for N, −2.51 for Te and −2.66 for Se. A line's dipole needn't follow from the mean Born charges, since their principal values run from 2.80 to 4.72 for La, from −5.12 to −2.77 for N, from −3.53 to −1.52 for Te and from −3.08 to −1.87 for Se."]}, "run_times": {"this_property": ["r²SCAN+rVV10 finite-difference Γ-point phonons with their ground state (9 atoms, 108 k-points): 3.7 min on 16 vCPUs (Intel Xeon).", "r²SCAN DFPT permittivity and Born charges with their ground state (9 atoms, 108 k-points, further k-points of its own for the field's response): 81 s on 16 vCPUs (Intel Xeon).", "Together these used 81 vCPU-minutes."]}}